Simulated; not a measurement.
{"formula": "Mg2SnSiP4", "space_group": "I-4", "property": "point defect", "of": {"defect": "O on P's site"}, "method": {"name": "r²SCAN supercell at one k-point, searched from several starting structures in PBEsol, corrected for its size, and set against HSE06's band edges", "program": "VASP 6.6.1, with our DFT code for the band edges and the permittivity, and pydefect 0.10.1 for the correction", "known_error": "Twenty donors' levels were 0.15 eV from measured ones on average, but the seven deeper than 0.1 eV were 0.4 off and the worst 1.4; formation energies were 0.5 eV off for Schottky and Frenkel pairs, nearly all in halides, and a like calculation of neutral oxygen vacancies was 0.8 eV off."}, "notes": ["Charges from +1 to −1 were calculated, in a supercell of 48 atoms whose images lie 10.7 Å apart. There, at one mean-value k-point, away from Γ, VASP relaxed nine defect structures with PBEsol, and then, with r²SCAN, the best at each charge that the defect held. A relaxation stops, often at its first step in the second functional, once it is predicted to gain under 4 meV more in the first or 8 meV in the second, and that gain is counted. One that runs out of steps may have up to 50 meV left. The size correction (after Kumagai and Oba) uses a static permittivity of 10.3 to 10.9 by axis.", "O₂ is taken as no richer than at 1000 K and 1 bar, and all else is at 0 K.", "Only the nearest neighbours are listed, so longer bonds may be left out.", "The remaining notes are on the crystal's structure and ground state.", "The gap in r²SCAN is typically 20 to 30% too narrow, by our tests."], "values": {"host_band_gap_eV": 2.34, "stable_charges": [1, 0, -1], "transition_levels": [{"charges": "+1/0", "above_valence_band_eV": 0.94, "below_conduction_band_eV": 1.4}, {"charges": "0/-1", "above_valence_band_eV": 1.28, "below_conduction_band_eV": 1.06}], "formation_energy_with_fermi_level_at_valence_band_top_eV": {"+1": 1.22, "0": 2.16, "-1": 3.44}, "formation_energy_with_fermi_level_in_mid_gap_eV": 2.16, "growth_for_these_energies": {"favours_the_defect": "most", "chemical_potentials_from_elements_at_0_K_eV": {"O": -4.62, "P": -0.17}, "in_equilibrium_with": ["elemental Sn", "solid MgSiP₂ from the Materials Project", "solid MgO from the Materials Project", "solid MgP₄ from the Materials Project"]}, "unpaired_electrons": {"+1": 0, "0": 1, "-1": 0}, "capture_of_a_carrier": {"charge_before": -1, "captures": "hole", "zero_phonon_line_eV": 1.28, "relaxation_energy_eV": 0.42, "mean_phonon_energy_meV": 29, "huang_rhys_factor": 14.4, "classical_barrier_to_nonradiative_capture_eV": 0.45, "emission_peak_if_radiative_eV": 0.87, "emission_width_at_300_K_eV": 0.36}}, "structure": {"cell": {"a": 5.8, "c": 10.888}, "sites": [["Mg", "2a", 0, 0, 0], ["Mg", "2c", 0, 0.5, 0.25], ["Sn", "2b", 0, 0, 0.5], ["Si", "2d", 0, 0.5, 0.75], ["P", "8g", 0.2287, 0.273, 0.8661]], "relaxed_in": "r²SCAN", "starting_structure": "a calculated one from the Open Quantum Materials Database"}, "ground_state": {"method": "r²SCAN", "program": "our DFT code", "energy_above_hull_meV_per_atom": 4, "magnetic_order": "none"}, "notes_on_the_results": {"notes": ["Aligned by the mean electrostatic potential, HSE06's valence-band top lies 0.29 eV below r²SCAN's, and its conduction-band bottom 0.08 eV above r²SCAN's, whose gap is 1.97 eV with the supercell's settings. These values leave out spin–orbit coupling, which hardly changes the ground state's gap. Unless it is said below, a deep level stays put while those edges move, so its depth changes by that edge's shift.", "At a charge of +1, it has 1 Si at 1.70 Å and 2 Mg at 2.10 Å, where P had 1 Si at 2.26 Å, 1 Sn at 2.52 Å and 2 Mg at 2.53 to 2.57 Å (of which 1 Sn is now 3.47 Å away), and lies 0.5 Å off the site. At a charge of 0, with one unpaired electron and 47% of the atoms' spin on one Sn, it has 1 Si at 1.69 Å and 2 Mg at 2.10 Å, where P had 1 Si at 2.26 Å, 1 Sn at 2.52 Å and 2 Mg at 2.53 to 2.57 Å (of which 1 Sn is now 3.20 Å away), and lies 0.6 Å off the site. At a charge of −1, it has 1 Si at 1.67 Å and 2 Mg at 2.07 Å, where P had 1 Si at 2.26 Å, 1 Sn at 2.52 Å and 2 Mg at 2.53 to 2.57 Å (of which 1 Sn is now 3.15 Å away), and lies 0.8 Å off the site.", "These energies put the crystal 4 meV per atom above its competing phases of other formulas, which is within the functional's error, so it is taken as level with them, which narrows the chemical potentials' range or fixes them.", "At a charge of −1 the defect can capture a hole from the valence-band top, which frees 1.28 eV. The atoms then move, by 3.9 amu^½ Å in mass-weighted distance, and give 0.42 eV to phonons, so the emission peaks at 0.87 eV. Of that relaxation, 0.05 eV is the correction for the cell's size, mostly for the ions' polarisation beyond it. The motion and its forces are only those within the cell. By the forces that set off that motion, the phonons' mean energy is 29 meV, and so the Huang–Rhys factor is 14. That makes the band 0.26 eV wide at half its height in the cold, and 0.36 eV at 300 K. The two states' parabolas cross 0.45 eV up, which is the classical barrier to capture without light. Any error in HSE06's gap passes into these energies. Stiff modes rule the phonons' mean energy, so the Huang–Rhys factor is a lower bound. In our tests in GaN, this method's emission peaks were 0.15 to 0.9 eV too low."]}, "run_times": {"this_property": ["Our DFT code, r²SCAN single point (8 atoms, 4×4×4 k-mesh): 6 s on 4 vCPUs (AMD EPYC).", "Our DFT code, HSE06 single point with band energies (8 atoms, 4×4×4 k-mesh, bands at 2 k-points): 41 s on 16 vCPUs (AMD EPYC).", "Our DFT code, r²SCAN single point with band energies (8 atoms, 5×5×5 k-mesh, bands at 4 k-points): 9 s on 4 vCPUs (AMD EPYC).", "Our DFT code, r²SCAN DFPT Γ-point phonons, permittivity and Born charges with their ground state (8 atoms, 75 k-points, further k-points of its own for the field's response): 23 s on 16 vCPUs (AMD EPYC).", "pydefect, finite-size charge corrections, 9 runs: 2 to 3 s each on 4 vCPUs (AMD EPYC), summing to 24 s.", "Its runs, timed or not, include those on the perfect crystal, and any on an element, but not those behind its hull of competing phases."]}}